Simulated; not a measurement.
{"formula": "MgTiWO6", "space_group": "P-31c", "property": "electronic permittivity and Born charges", "method": {"name": "HSE06 perturbation theory, with the ions held, on the structure from r²SCAN", "program": "dft", "known_error": "In our tests of HSE06 on 19 crystals without moments, the electronic permittivity was typically 2% from the measured one, and at worst 35% too low."}, "notes": ["The indices and the reflectance, at normal incidence, hold well below the gap and above the vibrations, and the polarisability is by Clausius and Mossotti's relation. A single permittivity is a mean over directions, and the single index and the reflectance follow from the mean electronic permittivity. The principal indices are listed lowest first, and the birefringence is their spread.", "Tensors have x along a and y in the plane of a and b, and a Born tensor is that of the atom at its site's listed position, with a row for each direction of the field.", "The values leave out spin–orbit coupling.", "The remaining notes are on the crystal's structure and ground state.", "In a wide-gap oxide of Ti, V, Nb, Ta, Mo or W, the gap in r²SCAN is typically 0 to 15% below the measured edge of absorption, by our tests."], "caution": "Some of these results are doubtful; see the notes after them.", "structure": {"cell": {"a": 5.034, "c": 9.008}, "sites": [["Mg", "2b", 0, 0, 0], ["Ti", "2c", "1/3", "2/3", 0.25], ["W", "2d", "2/3", "1/3", 0.25], ["O", "12i", 0.0059, 0.3557, 0.6345]], "relaxed_in": "r²SCAN", "starting_structure": "a calculated one from the Alexandria database"}, "values": {"electronic_permittivity": 4.6, "refractive_index": 2.14, "principal_refractive_indices": [1.842, 2.281, 2.281], "birefringence": 0.439, "reflectance_below_the_gap": 0.133, "electronic_polarisability_Å3_per_formula_unit": 12.9, "electronic_permittivity_tensor": [[5.2, 0, 0], [0, 5.2, 0], [0, 0, 3.39]], "born_charges_e": [{"site": "Mg", "mean": 2.67, "tensor": [[2.5, -0.19, 0], [0.19, 2.5, 0], [0, 0, 3.02]]}, {"site": "Ti", "mean": 5.21, "tensor": [[6.61, 0, 0], [0, 6.61, 0], [0, 0, 2.43]]}, {"site": "W", "mean": 7.29, "tensor": [[8.74, 0, 0], [0, 8.74, 0], [0, 0, 4.4]]}, {"site": "O", "mean": -2.53, "tensor": [[-3.43, -1.2, 0.06], [-1.09, -2.52, -0.66], [0.05, -0.69, -1.64]]}]}, "ground_state": {"method": "r²SCAN", "program": "dft", "energy_above_hull_meV_per_atom": 83, "magnetic_order": "none"}, "notes_on_the_results": {"notes": ["The structure's stability wasn't tested in HSE06. In r²SCAN a vibration at Γ is imaginary, at 112i cm⁻¹."]}, "run_times": {"this_property": ["HSE06 single point (18 atoms, 18 k-points): 15 s on 16 vCPUs (Intel Xeon).", "HSE06 DFPT permittivity and Born charges with their ground state (18 atoms, 18 k-points, further k-points of its own for the field's response): 49 s on 16 vCPUs (Intel Xeon).", "Together these used 17 vCPU-minutes."]}}